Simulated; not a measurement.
{"formula": "HgVF6", "space_group": "R-3", "property": "refractive index and optical absorption", "method": {"name": "r²SCAN by independent particles, moved to HSE06's gap, without excitons, local fields, phonons or spin–orbit coupling", "program": "dft", "known_error": "We have no test on magnets, and in our tests on 54 other crystals with direct gaps over 1.2 eV, it missed the refractive index measured below the gap by 3% on average."}, "notes": ["The onsets share the error of HSE06's gap. In our tests on 44 magnetic insulators of 3d metals, HSE06 missed the measured gap, mostly an edge of absorption, by 0.7 eV on average, and was usually too wide.", "The remaining notes are on the crystal's structure and ground state.", "r²SCAN can choose the wrong magnetic order, or give one to a crystal that really has none."], "caution": "Some of these results are doubtful; see the notes after them.", "structure": {"cell": {"a": 5.153, "c": 14.596}, "sites": [["Hg", "3a", 0, 0, 0], ["V", "3b", 0, 0, 0.5], ["F", "18f", -0.0098, 0.2862, 0.5739]], "relaxed_in": "r²SCAN", "starting_structure": "a calculated one, made by putting other elements into a structure from the Materials Project or the Crystallography Open Database and relaxing it with the learned potential PET-OMat"}, "values": {"refractive_index_at_long_wavelengths": 1.67, "electronic_permittivity": 2.79, "refractive_index_at_589_nm": 1.7, "refractive_index_at_589_nm_by_polarisation": {"across c": 1.69, "along c": 1.72}, "birefringence_at_long_wavelengths": 0.057, "birefringence_at_589_nm": 0.062, "abbe_number": 24, "onset_of_direct_absorption_at_1_per_μm_eV": 3.23, "onset_above_band_gap_eV": 0.04, "onset_of_direct_absorption_at_10_per_μm_eV": 3.3, "direct_absorption_at_589_nm_per_μm": 0, "efficiency_of_an_ideal_solar_cell_0.5_μm_thick_by_direct_absorption_percent": 1.3}, "ground_state": {"method": "r²SCAN", "program": "dft", "energy_above_hull_meV_per_atom": 2, "magnetic_order": "antiferromagnetic", "kind_of_order_is_decided_in_this_method": false}, "notes_on_the_results": {"notes": ["Every transition is moved up by 2.33 eV, which makes the least direct gap 3.23 eV, as in HSE06. The band gap in HSE06 is 3.19 eV, and without phonons nothing is absorbed between the two.", "The transition across r²SCAN's least direct gap is forbidden or nearly so: its Kane energy 2|p|²/m is under 0.01 eV. No transition at that point up to 3.0 eV higher has a mean Kane energy of 1 eV. But absorption is strong just above that gap, so the transition across the least direct gap doesn't describe the edge.", "Some polarisation reaches 1 per μm at 3.23 eV, and at 3.36 eV all of them do, a spread of 0.13 eV.", "Up to 10 eV, the mean ε₂, smoothed by 0.1 eV, has 8 peaks, of which the lowest in energy and the most prominent are 0.59 at 3.3 eV, 0.88 at 4.8 eV, 2.4 at 7.0 eV and 2.9 at 8.5 eV.", "Sunlight (AM1.5G) offers 1.1 mA/cm² above the band gap of 3.19 eV, of which a film 500 nm thick on a mirror, with no reflection at its front, absorbs 0.5. With only the radiative loss of a perfect absorber with that gap, a film's efficiency would be 1.3%. That is as uncertain as the absorption near the edge.", "The shift exceeds the gap that it corrects, so the strength of the absorption near the edge is uncertain. Where that absorption is strong, the index is uncertain too, even at long wavelengths. In a magnet one shift for all transitions is crude, and those within an ion's own shell, which colour many such crystals, are missing. Its magnetic order, with its orbitals, has less symmetry than the given structure, and so adds to any difference between polarisations. Domains, or warmth, would average that part out. If p, d or f levels of Hg form a band edge, spin–orbit coupling mixes them, which can brighten a weak or forbidden transition, though not one that parity forbids, and can shrink the spread between polarisations.", "The order of its spins splits polarisations that the given structure makes alike, so the spread of the onsets is unsure, and the birefringence may owe something to that order.", "The remaining notes are on the crystal's structure and ground state.", "The magnetic order is undecided, since the lowest states are too close to rank with confidence.", "A distortion to a lower symmetry strains the crystal by up to 3.0% and shifts atoms by up to 0.08 Å, which is averaged out in the structure that is given.", "Without a U, the gap in r²SCAN of a compound with moments on an open d shell can be several times too narrow."]}, "run_times": {"this_property": ["HSE06 single point with band energies (16 atoms, 32 k-points, bands at 1 k-point, spin-polarised): 20 s on 16 vCPUs (AMD EPYC).", "r²SCAN single point with independent-particle optics (16 atoms, 192 k-points, 134 bands, k·p interpolation between the k-points, spin-polarised): 69 s on 16 vCPUs (Intel Xeon).", "r²SCAN single point with independent-particle optics (16 atoms, 192 k-points, 1 k-point for the optics, 31 empty bands, spin-polarised): 77 s on 16 vCPUs (Intel Xeon).", "Together these used 44 vCPU-minutes."]}}